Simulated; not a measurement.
{"formula": "Ca3Zn3Te2O12", "space_group": "Ia-3d", "property": "point defect", "of": {"defect": "Zn on Te's site"}, "method": {"name": "r²SCAN supercell at one k-point, searched from several starting structures in PBEsol, corrected for its size, and set against HSE06's band edges", "program": "VASP 6.6.1, with our DFT code for the band edges and the permittivity, and pydefect 0.10.1 for the correction", "known_error": "This sort of defect wasn't checked systematically, but donors' levels deeper than 0.1 eV were 0.4 eV from measured ones on average, and anion vacancies' 0.6 eV, and localised holes were up to 0.8 eV too deep; formation energies were 0.5 eV off for Schottky and Frenkel pairs, nearly all in halides, and a like calculation of neutral oxygen vacancies was 0.8 eV off."}, "notes": ["O₂ is taken as no richer than at 1000 K and 1 bar, and all else is at 0 K.", "The remaining notes are on the crystal's structure and ground state.", "The gap in r²SCAN is typically 20 to 30% too narrow, by our tests."], "caution": "Some of these results are doubtful; see the notes after them.", "structure": {"cell": {"a": 12.575}, "sites": [["Ca", "24c", 0.125, 0, 0.25], ["Zn", "24d", 0.375, 0, 0.25], ["Te", "16a", 0, 0, 0], ["O", "96h", 0.0268, 0.0499, 0.6429]], "relaxed_in": "r²SCAN", "starting_structure": "a measured one from the Crystallography Open Database"}, "values": {"host_band_gap_eV": 4.23, "stable_charges": null, "transition_levels": [{"charges": "0/-1", "above_valence_band_eV": null, "below_conduction_band_eV": null}, {"charges": "-1/-2", "above_valence_band_eV": null, "below_conduction_band_eV": null}, {"charges": "-2/-3", "above_valence_band_eV": null, "below_conduction_band_eV": null}, {"charges": "-3/-4", "above_valence_band_eV": 4.07, "below_conduction_band_eV": 0.16, "kind": "hole localised at the defect"}], "formation_energy_with_fermi_level_at_valence_band_top_eV": {"0": null, "-1": null, "-2": null, "-3": 13.6, "-4": 17.67}, "formation_energy_with_fermi_level_in_mid_gap_eV": null, "growth_for_these_energies": {"favours_the_defect": "most", "chemical_potentials_from_elements_at_0_K_eV": {"Zn": -2.17, "Te": -2.78}, "in_equilibrium_with": ["O₂ gas at 1000 K and 1 bar", "solid Ca₃TeO₆ (structure by analogy)", "solid ZnO from the Materials Project"]}, "opposite_growth": {"chemical_potentials_from_elements_at_0_K_eV": {"Zn": -1.65, "Te": 0.0}, "in_equilibrium_with": ["elemental Te", "solid CaTe₂O₅ from the Materials Project", "solid Ca₄Te₅O₁₄ from the Materials Project"], "adds_to_formation_energy_eV": 2.25}, "unpaired_electrons": {"0": 2, "-1": null, "-2": 2, "-3": 1, "-4": 0}}, "ground_state": {"method": "r²SCAN", "program": "our DFT code", "energy_above_hull_meV_per_atom": 0, "magnetic_order": "none"}, "notes_on_the_results": {"notes": ["Charges from +4 to −4 were calculated, in a supercell of 80 atoms whose images lie 10.9 Å apart. There, at one mean-value k-point, away from Γ, VASP relaxed 34 defect structures with PBEsol, and then, with r²SCAN, the best at each charge that the defect held. A relaxation stops, often at its first step in the second functional, once it is predicted to gain under 4 meV more in the first or 8 meV in the second, and that gain is counted. One that runs out of steps may have up to 50 meV left. The size correction (after Kumagai and Oba) uses a static permittivity of 10.1.", "Aligned by the mean electrostatic potential, HSE06's valence-band top lies 0.88 eV below r²SCAN's, and its conduction-band bottom 0.35 eV above r²SCAN's, whose gap is 3.00 eV with the supercell's settings. These values leave out spin–orbit coupling, which hardly changes the ground state's gap. Unless it is said below, a deep level stays put while those edges move, so its depth changes by that edge's shift.", "The level (−2/−3) isn't settled, since if the localised hole comes out too deep, it comes out too near the valence band. At the level (−3/−4) the hole is localised on and around one Zn (one with 6 O neighbours). Its energy is taken from the orbital that it empties, in the distorted cell with that orbital filled, since r²SCAN would spread it out, and moves with the valence-band top from r²SCAN to HSE06. In our tests holes that spread this far over their neighbours came out 0.2 to 0.3 eV too deep in a cell of the usual size. It isn't clear whether one of its orbitals shifts with a band edge from r²SCAN to HSE06, which leaves its level (+3/+1) unsettled.", "At a charge of −4, it has 6 O at 2.11 Å, where Te had 6 O at 1.93 Å. At a charge of −2, with two unpaired electrons and 85% of the atoms' spin on one Zn and six O, it has 6 O at 2.02 Å, where Te had 6 O at 1.93 Å. At a charge of −1, with three unpaired electrons and 79% of the atoms' spin on six O and one Zn, it has 6 O at 2.00 to 2.03 Å, where Te had 6 O at 1.93 Å. At a charge of 0, with two unpaired electrons and 60% of the atoms' spin on four O, it has 6 O at 1.95 to 2.16 Å, where Te had 6 O at 1.93 Å. At a charge of +1, with three unpaired electrons and 70% of the atoms' spin on five O, it has 5 O at 1.88 to 1.99 Å, where Te had 6 O at 1.93 Å (of which 1 O is now 2.69 Å away), and lies 0.4 Å off the site, and one O atom has moved 1.8 Å off its site, and two O have formed a bond of 1.37 Å. At a charge of −3 the defect has the localised hole. 36% of its orbital is on one Zn, with 51% in all on four O nearby. The Zn's 6 bonds to O, of 2.11 Å, shorten by between 0.00 and 0.12 Å.", "The following capture's numbers are only for information, and aren't settled, since the energy of one of its two charges isn't. At a charge of −1 the defect can capture an electron from the conduction-band bottom, which frees 2.18 eV. The atoms then move, by 1.0 amu^½ Å in mass-weighted distance, and give 0.44 eV to phonons, so the emission peaks at 1.73 eV. Of that relaxation, 0.31 eV is the correction for the cell's size, mostly for the ions' polarisation beyond it. The motion and its forces are only those within the cell. By the forces that set off that motion, the phonons' mean energy is 56 meV. That makes the band 0.37 eV wide at half its height in the cold, and 0.42 eV at 300 K. The classical barrier to capture and the Huang–Rhys factor are too sensitive to the small forces that were left on the initial structure to be given. Any error in HSE06's gap passes into these energies. Stiff modes rule the phonons' mean energy, so a Huang–Rhys factor made from it would be a lower bound. In our tests in GaN, this method's emission peaks were 0.15 to 0.9 eV too low.", "The spin isn't settled, since with one unpaired electron the charge of −1 lies only about 0.11 eV higher than with three.", "This method gives each carrier all of its band edge's move from r²SCAN to HSE06, or none of it, though a carrier may really take a part. Carriers that several atoms near the defect share are given none, which may leave the calculated state too low at a charge of +4, +3, +2, +1, 0, −1 and −2. Carriers in a wide orbital are given all of it, which raises the calculated state by 3.5 eV at a charge of +4, and may be too much. So the energy at a charge of +4, +3, +2, +1, 0, −1 or −2 turns on that, and isn't settled. That leaves the list of stable charges, the formation energy in mid-gap and the levels (+3/+1), (+1/0), (0/−1), (−1/−2) and (−2/−3) unsettled.", "The energy at a charge of +3 turns on whether one of its orbitals shifts with a band edge from r²SCAN to HSE06, so neither that nor its levels are settled. At a charge of +1, but for the move of the valence-band top to HSE06's, holes are bound hardly more deeply than in the perfect crystal, if at all, and may lie on the host. So that charge isn't counted. The closed shell at a charge of +2 came out unstable beside a stable open one, from whose structure it wasn't started. So a lower form or spin of it may have been missed, and its energy and levels aren't settled. That charge may be the lowest in mid-gap, so the energy there isn't settled. By this method a hole also traps itself in the perfect crystal, by 0.45 eV, so no more than the rest of its depth binds it to the defect. Whether a charge more positive than 0 is stable isn't known, since that turns on an energy that this method can't give.", "These numbers aren't settled, and are only for information. The charges that came out stable are +3, +1, 0, −1, −2, −3 and −4. With the Fermi level at the valence-band top, the formation energy came out at 8.48 eV at a charge of +4, 4.54 eV at +3, 5.18 eV at +2, 5.33 eV at +1, 6.77 eV at 0, 8.28 eV at −1 and 10.34 eV at −2. Counted from the valence-band top, the runs put the level (+3/+1) at 0.40 eV, the level (+1/0) at 1.44 eV, the level (0/−1) at 1.51 eV, the level (−1/−2) at 2.05 eV and the level (−2/−3) at 3.26 eV. In mid-gap the formation energy came out at 6.11 eV.", "The size correction reaches 4.4 eV, so the energy at a charge of −4 is less sure. Each charge's spin was chosen at a k-point that splits degenerate levels, and in PBEsol unless another came close there, so a higher one may be the true one. Only the nearest neighbours are listed, so longer bonds may be left out. HSE06 often makes so wide a gap too narrow, by a few tenths of an eV or, in the widest, by over 2 eV, so levels may lie further from one edge or both than is given, and one just inside the true gap may be missed. The edges' error also passes into the formation energies of charged states, and of those with a shallow or localised carrier."]}, "run_times": {"this_property": ["Our DFT code, r²SCAN single point (80 atoms, 3×3×3 k-mesh): 11 s on 16 vCPUs (AMD EPYC).", "Our DFT code, HSE06 single point (80 atoms, 2×2×2 k-mesh): 2.8 min on 32 vCPUs (AMD EPYC).", "Our DFT code, r²SCAN single point with band energies (80 atoms, 3×3×3 k-mesh, bands at 4 k-points): 17 s on 16 vCPUs (AMD EPYC).", "Our DFT code, r²SCAN DFPT Γ-point phonons, permittivity and Born charges with their ground state (80 atoms, 3×3×3 k-mesh, further k-points of its own for the field's response): 24 min on 16 vCPUs (Intel Xeon).", "pydefect, finite-size charge corrections, 47 runs: 2 to 3 s each on 4 vCPUs, summing to 1.8 min.", "Its runs, timed or not, include those on the perfect crystal, and any on an element, but not those behind its hull of competing phases."]}}